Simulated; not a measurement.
{"formula": "Sr5Sn2P6", "space_group": "Pbam", "property": "lattice thermal conductivity", "of": {"temperature_K": 300}, "method": {"name": "the phonons' Boltzmann equation with three-phonon, four-phonon and isotope scattering, and wave-like tunnelling between branches, on forces from r²SCAN+rVV10", "program": "The DFT code, phono3py 4.13 and FourPhonon 1.3, with our own scripts for the force constants", "known_error": "In our test of r²SCAN near 300 K on 44 crystals that are bonded in three dimensions, it lay typically 13% above single crystals' measured values and 50% above polycrystals', and one in ten was off by a factor of 2."}, "notes": ["The crystal is taken as perfectly ordered, and any mixing of its elements on one kind of site, as in a solid solution, would usually lower the conductivity, and greatly if their masses differ widely.", "The conductivity is a mean over directions, for the perfect lattice as it is at 0 K, whether or not that survives to this temperature.", "The force constants were fitted to the forces in 54 randomly displaced supercells, with Born charges found by perturbation theory with r²SCAN.", "The strongest bonds set the cubic forces' share, which says little of a loosely held atom.", "The carriers' medians are weighted by the heat that each mode carries, and that of the free path needn't be the product of the other two. These medians follow whichever modes still carry the heat, so more scattering can raise them.", "The carriers' speed along a direction is only its part that way, and the figures that name no direction are of the mean.", "Branches are counted from the lowest at each wavevector.", "The phonons' mesh has 195 wavevectors, and a listed mode's share of the heat is that of all its equivalent wavevectors together. The modes nearest Γ also stand for the longer waves that the mesh misses, so their shares, and those of the lowest frequencies, depend on the mesh.", "Tunnelling between branches is in the conductivity, and is left out of the shares of the heat and of the medians.", "An element's sites are numbered in the order in which the structure lists them.", "Wavevectors q are in the reciprocal axes of the conventional cell.", "The values leave out spin–orbit coupling."], "caution": "The crystal's structure or ground state is in some doubt; see the notes after the results.", "values": {"conductivity_W_per_m_K": 3.1, "conductivity_by_axis_W_per_m_K": {"a": 2.3, "b": 2.3, "c": 4.7}, "isotopically_pure_conductivity_W_per_m_K": 3.1, "conductivity_in_100_nm_grains_W_per_m_K": 2.1, "conductivity_by_axis_within_one_100_nm_grain_W_per_m_K": {"a": 1.5, "b": 1.5, "c": 3.4}, "frequency_below_which_heat_is_carried_in_100_nm_grains_cm-1": {"50%": 62, "90%": 129}, "percent_of_heat_by_the_lowest_three_branches_in_100_nm_grains": 40, "lattice_thermal_diffusivity_mm2_per_s": 2.1, "isochoric_heat_capacity_MJ_per_m3_K": 1.45, "heat_carriers": {"median_free_path_nm": 35, "median_speed_km_per_s": 2.4, "median_lifetime_ps": 13, "percent_of_heat_capacity_that_carries_half_the_heat": 1.0}, "heat_carriers_along_the_best_direction": {"median_speed_km_per_s": 1.6, "median_lifetime_ps": 9.0, "percent_of_heat_capacity_that_carries_half_the_heat": 1.7}, "heat_carriers_along_the_worst_direction": {"median_speed_km_per_s": 2.1, "median_lifetime_ps": 17, "percent_of_heat_capacity_that_carries_half_the_heat": 0.25}, "frequency_below_which_heat_is_carried_cm-1": {"50%": 48, "90%": 112}, "percent_of_heat_by_frequency_cm-1": {"0 to 20": 5, "20 to 40": 33, "40 to 60": 23, "60 to 80": 17, "80 to 100": 7, "100 to 120": 6, "120 to 140": 2, "140 to 160": 1, "over 160": 5}, "percent_of_heat_by_branch": {"1": 13, "2": 23, "3": 15, "4": 7, "5": 9, "6": 2, "7 to 78": 31}, "modes_that_carry_the_most_heat": [{"branch": 3, "at": "q = (0, 0, 1/13)", "equivalent_wavevectors": 2, "frequency_cm-1": 32, "speed_km_per_s": 4.9, "lifetime_ps": 60, "percent_of_heat": 5.1}, {"branch": 5, "at": "q = (1/5, 1/3, 0)", "equivalent_wavevectors": 4, "frequency_cm-1": 47, "speed_km_per_s": 4.6, "lifetime_ps": 25, "percent_of_heat": 3.8}, {"branch": 2, "at": "q = (1/5, 1/3, 1/13)", "equivalent_wavevectors": 8, "frequency_cm-1": 34, "speed_km_per_s": 2.8, "lifetime_ps": 34, "percent_of_heat": 3.3}, {"branch": 2, "at": "q = (1/5, 0, 0)", "equivalent_wavevectors": 2, "frequency_cm-1": 17, "speed_km_per_s": 3.1, "lifetime_ps": 100, "percent_of_heat": 3.0}, {"branch": 2, "at": "q = (0, 1/3, 0)", "equivalent_wavevectors": 2, "frequency_cm-1": 25, "speed_km_per_s": 3.0, "lifetime_ps": 54, "percent_of_heat": 2.5}, {"branch": 4, "at": "q = (0, 1/3, 1/13)", "equivalent_wavevectors": 4, "frequency_cm-1": 45, "speed_km_per_s": 4.1, "lifetime_ps": 16, "percent_of_heat": 2.0}, {"branch": 5, "at": "q = (1/5, 1/3, 1/13)", "equivalent_wavevectors": 8, "frequency_cm-1": 52, "speed_km_per_s": 3.4, "lifetime_ps": 13, "percent_of_heat": 1.8}, {"branch": 3, "at": "q = (0, 1/3, 0)", "equivalent_wavevectors": 2, "frequency_cm-1": 36, "speed_km_per_s": 4.3, "lifetime_ps": 20, "percent_of_heat": 1.8}], "heat_capacity_weighted_anharmonic_linewidth_percent_of_frequency": 1.5, "cubic_forces_at_classical_thermal_displacements_percent_of_harmonic": 19, "four_phonon_percent_of_heat_carrying_phonons_scattering": 6, "tunnelling_percent_of_conductivity": 5}, "structure": {"cell": {"a": 12.171, "b": 13.851, "c": 4.128}, "sites": [["Sr", "2a", 0, 0, 0], ["Sr", "4g", 0.119, 0.2399, 0], ["Sr", "4g", 0.1266, 0.5698, 0], ["Sn", "4h", 0.2158, 0.8963, 0.5], ["P", "4g", 0.1349, 0.8069, 0], ["P", "4h", 0.0789, 0.3953, 0.5], ["P", "4h", 0.1711, 0.0748, 0.5]], "relaxed_in": "r²SCAN+rVV10", "starting_structure": "a calculated one from the Materials Project"}, "ground_state": {"method": "r²SCAN+rVV10", "program": "dft", "energy_above_hull_meV_per_atom": 0, "magnetic_order": "none"}, "notes_on_the_results": {"notes": ["The conductivity would be 7% higher without four-phonon scattering, and 2% lower in the relaxation-time approximation.", "Our own correction for the longest sound waves, which phono3py's mesh samples poorly, gives 14% of the conductivity.", "The grains' walls are taken to scatter every phonon. The conductivity in grains includes 0.17 W/(m K) of tunnelling, which was calculated again with the walls' scattering added to the modes' widths. The values by axis within one grain include tunnelling.", "Tunnelling isn't calculated again for the mean values without four-phonon scattering and with one isotope of each element, but is held at 0.17 W/(m K).", "By the fitted force constants, the lowest optical mode at Γ is 47 cm⁻¹, moving the atoms mostly along c, with 55% of its kinetic energy on Sr (30% on Sr3 and 13% on Sr2), 30% on Sn and 15% on P; and the lowest mode of the waves that double the cell, at q = (0, 1/2, 0), is 30 cm⁻¹, moving the atoms mostly along c, with 52% of its kinetic energy on Sr (21% on Sr3 and 20% on Sr2), 28% on Sn and 20% on P. Under 40 cm⁻¹ the fit can be off by tens of cm⁻¹, and can hide a weak instability. A mode can be low because its atoms are heavy, so these shares needn't show which atom is held most loosely.", "A separate calculation of its harmonic spectrum, by frozen waves, found no imaginary mode at its own wavevectors.", "The remaining notes are on the crystal's structure and ground state.", "At its size, the gap in r²SCAN+rVV10 is typically 20 to 40% too narrow, by our tests, and can be under half the real one."]}, "run_times": {"this_property": ["Drawing of randomly displaced supercells: 2 s on 4 vCPUs (AMD EPYC).", "r²SCAN+rVV10 single point, 58 runs: from 18 s (104 atoms, 2 k-points) to 96 s (130 atoms, 2×2×2 k-mesh) on 16 vCPUs (AMD EPYC), summing to 35 min.", "r²SCAN DFPT permittivity and Born charges with their ground state (26 atoms, 81 k-points, 162-point k-mesh for the density and further k-points of its own for the field's response): 4.5 min on 16 vCPUs (AMD EPYC).", "phono3py and FourPhonon, phonon Boltzmann transport with three-phonon scattering and randomly sampled four-phonon processes, after a fit of force constants to given forces (26 atoms, 195 three-phonon q-points): 4.7 min on 16 vCPUs (AMD EPYC).", "Together these used 12 vCPU-hours."]}}